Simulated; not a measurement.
{"material": "amorphous Fe₇₄B₂₆", "nominal_atomic_percent": {"B": 26.0, "Fe": 74.0}, "how_its_cells_were_made": "The learned potential PET-OMat-S 1.0 cooled 4 melts of about 100 atoms (starting temperature 2400 to 2500 K) at 67 to 69 K/ps, with its pressure corrected to DFT's, to 45% of their starting temperature, and then to 300 K in a few ps. VASP, in r²SCAN at one k-point, with collinear spin from a ferromagnetic start, then relaxed each glass's atoms and volume at 0 K. So fast a quench leaves more disorder than a real glass has, and the composition may really crystallise or unmix.", "cell": "Number 4 of 4. One cell's values scatter about the glass's.", "atoms_in_the_cell": {"B": 26, "Fe": 74}, "structure": {"method": "A learned potential's quench, relaxed in r²SCAN by VASP.", "cubic_cell_side_angstrom": 10.05, "positions_angstrom": {"B": [[7.51, 9.86, 1.31], [5.53, 6.56, 6.87], [0.38, 8.18, 1.22], [3.89, 6.25, 4.26], [6.17, 4.97, 9.51], [9.33, 5.0, 5.82], [9.9, 0.59, 6.73], [8.6, 3.06, 0.11], [0.14, 2.24, 2.8], [3.69, 0.75, 9.97], [6.46, 2.44, 2.84], [8.7, 0.1, 4.18], [6.9, 0.21, 7.84], [1.49, 1.3, 2.42], [2.15, 5.01, 0.41], [1.38, 2.54, 8.6], [5.94, 3.19, 6.95], [7.2, 1.95, 7.33], [0.93, 5.37, 3.29], [0.89, 8.4, 9.63], [4.62, 9.89, 2.75], [8.29, 5.9, 1.92], [4.5, 6.98, 1.16], [8.37, 4.1, 4.68], [2.3, 7.5, 7.05], [7.1, 6.66, 3.01]], "Fe": [[8.3, 5.09, 0.04], [6.88, 0.39, 3.29], [7.1, 6.54, 8.36], [2.78, 5.77, 2.41], [0.39, 5.99, 1.34], [9.03, 6.06, 3.9], [2.74, 8.81, 8.78], [7.62, 8.36, 4.34], [3.27, 0.64, 5.59], [5.05, 9.91, 8.7], [1.7, 3.65, 2.07], [5.1, 4.61, 5.1], [4.27, 5.01, 0.4], [5.14, 4.79, 7.81], [9.28, 9.73, 0.18], [8.49, 2.16, 3.86], [9.0, 2.77, 6.21], [2.92, 4.11, 8.44], [8.52, 8.0, 2.07], [6.56, 3.54, 0.98], [1.62, 9.42, 6.52], [6.6, 2.64, 5.09], [0.36, 7.79, 7.75], [5.43, 1.05, 6.6], [9.05, 7.3, 9.81], [8.7, 9.3, 7.9], [9.36, 2.05, 8.37], [4.78, 1.6, 3.92], [5.17, 5.79, 2.73], [6.49, 8.47, 6.86], [1.37, 2.01, 6.59], [8.17, 1.75, 1.64], [2.48, 7.27, 0.65], [0.84, 6.45, 5.69], [6.91, 8.75, 9.66], [9.31, 5.46, 7.83], [1.08, 7.6, 3.1], [4.73, 7.07, 8.95], [7.38, 1.28, 9.52], [0.36, 1.91, 0.62], [2.46, 2.38, 4.06], [8.48, 7.12, 6.26], [7.2, 4.98, 6.22], [5.16, 9.32, 4.7], [2.73, 2.6, 0.14], [0.45, 4.15, 9.59], [6.08, 8.39, 2.25], [3.18, 1.27, 7.99], [5.65, 1.01, 1.18], [1.82, 9.73, 1.02], [3.4, 1.28, 1.89], [0.37, 3.77, 4.41], [3.83, 3.04, 6.34], [4.13, 8.61, 6.82], [9.97, 8.69, 5.0], [7.04, 4.46, 3.25], [5.08, 2.68, 9.21], [0.99, 0.39, 8.68], [2.59, 4.66, 4.54], [1.2, 4.32, 6.79], [0.49, 1.03, 4.67], [1.74, 6.16, 8.61], [3.5, 5.95, 6.46], [5.75, 6.98, 4.83], [9.24, 4.01, 2.08], [3.75, 7.96, 2.88], [7.43, 3.69, 8.43], [2.39, 9.8, 3.6], [4.46, 3.44, 2.35], [4.33, 9.01, 0.73], [7.93, 0.5, 5.96], [9.85, 10.04, 2.5], [2.76, 7.82, 5.01], [6.53, 6.47, 0.85]]}}, "density": {"method": "The volume that VASP's r²SCAN gave after the learned potential's quench.", "known_error": "Against 31 measured amorphous metals it was 3% high on average, and its root-mean-square error in a change was 9%.", "g_per_cm3": 7.22}}